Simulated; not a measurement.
{"step": "Al(CH3CH(CH2)CH3)(acac)* → Al(CH3CH(CH2)CH3)* + acac*", "abbreviations": {"CH3CH(CH2)CH3": "isobutyl, C4H9", "acac": "acetylacetonate, C5H7O2"}, "face": "NiAl(110)", "about": "Part of a network of reactions for the thermal atomic layer deposition of NiAl on itself. The slab was cut from the crystal at rev-vdW-DF2's lattice (a = 2.881 Å), and is 6.2 Å thick, with its lowest 50% of atoms held and Al and Ni outermost. In rev-vdW-DF2 it had the lowest surface energy of 8 endings of 5 low-index faces that aren't polar, each in its smallest cell, at chemical potentials midway between those of the film's equilibria with its two neighbouring solids. In rev-vdW-DF2's tests of this slab with Cl, CO and an adatom, a finer k-mesh than the energies' moved an energy of adsorption by up to 0.02 eV (1.2%), a wider cell (where the site was the same) by 0.01 eV (1.1%), and more held layers by 0.04 eV (2.9%), where the percentages are of those energies' mean size.", "method": "Plane-wave PAW DFT in our DFT code. rev-vdW-DF2 made the structures and vibrations, from starts that learned potentials proposed, and r²SCAN+rVV10, optB88-vdW and RPBE are single points on those structures. optB88-vdW is close kin to rev-vdW-DF2, so their agreement shows little, and RPBE has no dispersion, so it binds large fragments too weakly. A star marks what is adsorbed. Each fragment is alone in its cell on a clean face, where a film that grows is crowded and rough. Energies are electronic, with no zero-point energy unless they say so. The slab is Al56Ni56, with its lowest 56 atoms held, in a cell of 1.64 nm² by 25 Å, with a dipole correction. Its k-mesh is 2×2 shifted for structures and 3×3 for energies, which are extrapolated from a Gaussian smearing of 0.2 eV. Each energy had a search for lower electronic states. rev-vdW-DF2's also tested for a magnet, and the other methods have spin only where it found one. Wavenumbers are with the slab held still, so by the reduced mass the stretch of a bond to one of its atoms is too low, by up to about half where that atom is much the lighter. Reactants and products are each at their lowest found, and apart, from runs that aren't among those timed here. Atoms count as bonded within 1.22 times the sum of their covalent radii plus 0.1 Å, and hollows of different stacking aren't told apart.", "search": "The learned potential PET-MAD began 32 scans, and refined the lowest, which it also tried at 24 other places. Another learned potential climbed from 32 copies of the lowest tops. DFT tried 2 of the lowest paths, and a lower one may exist. Moves between sites and conformers are taken to be faster than the step. One calculator jumped between all these structures, which is the likely cause of any warning on its trajectory's energy.", "known_errors": ["Against 15 barriers of small molecules on Ru, Rh, Ir and NiAl, derived from measurements (three are those of functionals that match molecular beams, one of them RPBE), the mean absolute error was 0.41 eV (46% of the mean size) in rev-vdW-DF2, 0.50 (55%) in r²SCAN+rVV10, 0.35 (39%) in optB88-vdW and 0.16 (18%) in RPBE. On average rev-vdW-DF2 put the 7 from the gas 0.56 eV (77%) too low, the 5 splittings on the surface 0.29 eV (31%) too low and the 3 recombinations 0.28 eV (22%) too high. In rev-vdW-DF2, 29 differences between them of over 0.2 eV (0.87 on average) were 58% off, and 86% had the right sign. So rev-vdW-DF2 missed our pass mark (0.2 eV and 25%, with differences under 50% off and 85% right in sign). RPBE met it. Trends between faces are barely tested. No measured case had a halogen, a precursor or a large ligand, or was on Mo or a silicide.", "In all 26 whole reactions that were checked against tabulated enthalpies (of metal halides, carbonyls and RuO₄), all four methods put the way from the gaseous precursor to the film too far uphill, by a mean 1.6 to 1.9 eV a molecule (47% to 57% of the mean size). Their spread doesn't show this error, and how it's shared among the steps is unknown.", "A random 162 steps were searched again on PET-MAD alone, about three times as hard and from another seed. In rev-vdW-DF2 its top was over 0.1 eV lower (about 14% of a typical barrier) in 24, and that much higher in 11. Only 10 of the lower ones were converged saddles that lead to the products, and those were at most 0.5 eV lower.", "As a test of the program alone, VASP made r²SCAN+rVV10 single points on the same structures for 1099 steps of smaller fragments without spin. Its barriers differed from our DFT code's by a mean 0.004 eV (0.6% of their mean size), and by at most 0.03."], "outcome": "The top is a saddle that was converged on DFT's forces, with a negative curvature along its mode. DFT relaxations from its two sides gave the structures before and after it. Those could stop at 0.05 eV/Å, so either may be a shelf and no true minimum. It's the highest point of a path of several stages, not all of which DFT followed.", "top_above_the_reactants_eV": {"rev-vdW-DF2": 1.03, "r²SCAN+rVV10": 1.11, "optB88-vdW": 1.06, "RPBE": 1.07, "range": "0.08 eV, 7% of their mean size (0.08 eV without RPBE)"}, "reaction_energy_eV": {"rev-vdW-DF2": 0.93, "r²SCAN+rVV10": 0.9, "optB88-vdW": 0.96, "RPBE": 0.72, "range": "0.24 eV, 27% of their mean size (0.06 eV without RPBE)", "signs": "agree"}, "rates": {"about": "By transition-state theory, at kT/h over the highest in free energy of the top and the two sides, with no tunnelling, diffusion or count of equivalent paths. Where two fragments meet, a constant is per site, and is to be multiplied by both coverages. The adsorbate's atoms vibrate harmonically on a rigid slab, with imaginary modes and those under 50 cm⁻¹ raised to that, which understates the entropy of what is loosely bound.", "°C": [200, 300, 400], "forward": {"rev-vdW-DF2_zero_point_change_to_the_top_eV": -0.01, "rev-vdW-DF2_prefactor_over_the_top_at_300_°C_per_s": "2.2e+12", "log10_rate_constant_per_s": {"rev-vdW-DF2": [1.5, 3.4, 4.8], "r²SCAN+rVV10": [0.7, 2.7, 4.2], "optB88-vdW": [1.2, 3.1, 4.5], "RPBE": [1.0, 3.0, 4.4], "range": [0.8, 0.7, 0.6], "range_without_RPBE": [0.8, 0.7, 0.6]}}, "backward": {"rev-vdW-DF2_zero_point_change_to_the_top_eV": -0.01, "rev-vdW-DF2_prefactor_over_the_top_at_300_°C_per_s": "5.6e+11", "log10_rate_constant_per_s": {"rev-vdW-DF2": [10.9, 11.0, 11.1], "r²SCAN+rVV10": [9.7, 10.1, 10.3], "optB88-vdW": [10.8, 11.0, 11.1], "RPBE": [8.2, 8.8, 9.2], "range": [2.7, 2.2, 1.9], "range_without_RPBE": [1.2, 0.9, 0.8]}}}, "in_rev-vdW-DF2": {"apart": {"Al(CH3CH(CH2)CH3)(acac)*": "Al to 2 Al and 1 Ni", "Al(CH3CH(CH2)CH3)*": "Al to 2 Al and 2 Ni", "acac*": "O to 1 Al (×2)"}, "along_the_path": {"before": {"eV_against_the_top_on_the_structures_mesh": -0.12, "parting_Al1–O20_Å": 1.93, "bonded": "Al to 3 Al and 2 Ni; O to 1 Al; O to 2 Al"}, "top": {"eV_against_the_top_on_the_structures_mesh": 0.0, "parting_Al1–O20_Å": 2.57, "bonded": "Al to 2 Al and 2 Ni; O to 1 Al; O to 2 Al"}, "after": {"eV_against_the_top_on_the_structures_mesh": -0.1, "parting_Al1–O20_Å": 3.42, "bonded": "Al to 2 Al and 2 Ni; O to 1 Al (×2)"}}, "at_the_top": {"bonds_to_the_slab_Å": {"Al1–Ni(s)": [2.32, 2.48], "Al1–Al(s)": [2.8, 2.9], "O20–Al(s)": [1.94], "O28–Al(s)": [1.95, 2.2]}, "own_bonds_Å": {"Al1–C2": 1.98, "C2–C5": 1.54, "C5–C7": 1.53, "C5–C11": 1.53, "C15–C19": 1.49, "C19–O20": 1.31, "C19–C21": 1.4, "C21–C23": 1.4, "C23–C24": 1.49, "C23–O28": 1.31}, "bader_charge_e": -0.25, "bader_charges_e": {"Al1": 1.6, "C2": -0.68, "C5": 0.07, "C7": 0.02, "C11": 0.03, "C15": 0.01, "C19": 0.69, "O20": -1.34, "C21": -0.02, "C23": 0.66, "C24": 0.0, "O28": -1.38}, "work_function_eV": {"clean": 4.87, "with_it": 3.91}, "d_band_centre_of_the_bonded_atoms_when_clean_eV": -1.54, "largest_move_of_a_slab_atom_Å": 0.42, "wavenumbers_cm-1": "46i 4i 31 46 61 65 79 87 111 118 129 144 161 176 184 208 218 227 237 275 280 353 371 390 426 439 502 522 614 623 643 648 788 801 897 924 932 933 937 994 995 999 1007 1010 1037 1132 1154 1164 1180 1271 1302 1307 1314 1344 1345 1346 1364 1387 1390 1401 1414 1423 1427 1435 1446 1450 1462 1530 2832 2847 2899 2919 2923 2929 2949 2959 2974 2984 2995 2997 2999 3045 3054 3113", "structure_Å": "Al1 0.00 0.00 1.78; C2 -0.45 0.43 3.66; H3 0.42 0.36 4.34; H4 -1.17 -0.34 3.97; C5 -1.08 1.84 3.79; H6 -1.71 2.03 2.90; C7 0.00 2.92 3.83; H8 -0.45 3.93 3.83; H9 0.68 2.86 2.97; H10 0.61 2.82 4.75; C11 -2.00 1.93 5.01; H12 -2.80 1.18 4.96; H13 -1.42 1.74 5.93; H14 -2.46 2.93 5.09; C15 1.03 -2.91 4.10; H16 1.95 -3.10 3.51; H17 1.06 -3.49 5.03; H18 1.03 -1.83 4.35; C19 -0.15 -3.25 3.25; O20 -0.29 -2.52 2.17; C21 -1.01 -4.29 3.60; H22 -0.83 -4.80 4.54; C23 -2.11 -4.71 2.84; C24 -3.03 -5.78 3.30; H25 -3.00 -6.61 2.57; H26 -4.07 -5.41 3.29; H27 -2.78 -6.15 4.30; O28 -2.35 -4.20 1.66; Al(s) 1.47 -1.45 -0.11; Al(s) -1.01 1.99 -0.07; Ni(s) -1.01 -0.53 -0.24; Ni(s) 1.32 1.03 -0.05; Al(s) -0.97 -3.00 0.42; Al(s) -3.34 -4.71 0.06"}}, "notes": ["Whatever has over nine atoms other than H is in a wider cell than the rest. Each energy is taken against its own cell's clean slab."], "run_times": ["a search for a fragment's poses with the learned potential PET-MAD (140 atoms): 1,396 s on 16 vCPUs (Intel Xeon).", "a search for a step's saddles with the learned potential PET-MAD (140 atoms): 3,213 s on 16 vCPUs (AMD EPYC).", "rev-vdW-DF2 search for a saddle and its ends in our DFT code, with the learned potential PET-MAD choosing the steps, 2 runs (140 atoms): 694 to 1,385 s each on 16 vCPUs (AMD EPYC).", "rev-vdW-DF2 relaxation of a slab in our DFT code (112 atoms): 39 s on 16 vCPUs (AMD EPYC).", "rev-vdW-DF2 single point on a slab in our DFT code, with a search for lower electronic states, 3 runs (112 to 140 atoms): 30 to 426 s each on 16 vCPUs (AMD EPYC).", "r²SCAN+rVV10 single point on a slab in our DFT code, with a search for lower electronic states, 2 runs (112 to 140 atoms): 181 to 410 s each on 16 vCPUs (AMD EPYC).", "optB88-vdW single point on a slab in our DFT code, with a search for lower electronic states, 2 runs (112 to 140 atoms): 49 to 86 s each on 16 vCPUs (AMD EPYC).", "RPBE single point on a slab in our DFT code, with a search for lower electronic states, 2 runs (112 to 140 atoms): 39 to 65 s each on 16 vCPUs (AMD EPYC).", "searches for saddles and their ends with a learned potential, and not DFT (140 atoms): 29 s on one shared H100.", "rev-vdW-DF2 force constants of an adsorbate by finite differences in our DFT code, 5 runs (140 atoms): 643 to 3,466 s each on 16 vCPUs (AMD EPYC, Intel Xeon)."]}